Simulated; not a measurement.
{"formula": "SrPbHf2O6", "space_group": "Imm2", "property": "relaxed structure and formation energy", "method": {"name": "r²SCAN", "program": "dft", "known_error": "On oxides and halides in our tests, it missed measured formation enthalpies by 0.07 eV per atom and volumes by 1% on average. Its competing phases and elements may have used any of our builds. Put on one zero, their energies agreed within 0.13 meV per atom in nine of ten, but about one magnetic run in fifty ended in another state."}, "notes": ["A learned potential took the relaxation's first steps, and DFT finished it. No distortion of lower symmetry was looked for, except any that an order of spins or orbitals brings, so the crystal may be unstable against one.", "The values with spin–orbit coupling rest on a further run, with no atom moved. All the others leave it out. In our tests on four compounds of Pb, formation energies lay 0.12 eV per atom below measured enthalpies on average without the coupling, and 0.03 below with it.", "The hull is built from a list of measured and predicted phases of these elements, in the same method. Most of those were relaxed by a learned potential and then loosely by DFT, which in a few left the potential's cell as it was.", "In our tests the cohesive energies of 22 transition metals missed by 0.4 eV per atom on average, and a compound carries its elements' errors in proportion.", "Without spin–orbit coupling, which lowers free atoms of Tl, Pb, Bi and Po, the cohesive energy is too high.", "A label such as O1 counts that element's sites, in the structure's order.", "The formation energy is relative to fcc Sr (ferromagnetic in r²SCAN, unlike the real metal; the moments lower that metal by about 8 meV per Sr atom), fcc Pb, hcp Hf and O₂ molecules.", "Our list of phases has no other structure of this formula, so none was compared.", "The gap in r²SCAN is typically 20 to 30% too narrow, by our tests.", "With spin–orbit coupling a gap in r²SCAN is usually too narrow, so it needn't be nearer the real one than the gap without."], "values": {"formation_energy_eV_per_atom": -3.202, "energy_above_hull_meV_per_atom": 14, "cohesive_energy_eV_per_atom": 6.64, "band_gap_eV": 3.98, "gap_is_direct": false, "least_direct_gap_eV": 4.17, "density_g_per_cm3": 8.99, "volume_Å3_per_atom": 13.81, "magnetic_order": "none", "formation_energy_with_spin_orbit_eV_per_atom": -3.166, "band_gap_with_spin_orbit_eV": 3.54, "least_direct_gap_with_spin_orbit_eV": 3.7, "dimensions_of_bonding": 3, "is_polar": true, "nearest_neighbours_Å": {"Hf–O": 2.08, "Sr–O": 2.5, "Pb–O": 2.59}, "neighbours": {"Sr": "11 O at 2.50 to 3.16 Å [1 more O at 3.34 Å]", "Pb": "7 O (4 at 2.59, 1 at 2.67 and 2 at 2.96 Å) [5 more O at 3.17 to 3.21 Å]", "Hf": "6 O (4 at 2.08 and 2 at 2.10 Å) [HfO₆ octahedron]", "O1": "2 Hf at 2.08 Å (154° apart), 1 Sr at 2.50 Å and 2 Pb at 2.96 Å", "O2": "2 Hf at 2.08 Å (159° apart), 1 Pb at 2.67 Å and 2 Sr at 2.93 Å", "O3": "2 Hf at 2.08 and 2.10 Å (161° apart), 1 Pb at 2.59 Å and 2 Sr at 2.65 and 3.16 Å"}, "shortest_distances_of_other_pairs_Å": {"Pb–Hf": 3.46, "Sr–Hf": 3.52}, "lowest_mixture_of_other_formulas": [{"formula": "SrHfO3", "space_group": "Pnma", "share_of_atoms": 0.5, "formation_energy_eV_per_atom": -3.652, "structure_is_from": "the Materials Project"}, {"formula": "HfO2", "space_group": "P2_1/c", "share_of_atoms": 0.3, "formation_energy_eV_per_atom": -3.802, "structure_is_from": "the Materials Project"}, {"formula": "PbO", "space_group": "P4/nmm", "share_of_atoms": 0.2, "formation_energy_eV_per_atom": -1.248, "structure_is_from": "the Materials Project"}], "energy_above_that_mixture_meV_per_atom": 14}, "structure": {"cell": {"a": 5.807, "b": 8.143, "c": 5.84}, "sites": [["Sr", "2a", 0, 0, 0], ["Pb", "2b", 0, 0.5, 0.0285], ["Hf", "4d", 0, 0.2491, 0.5077], ["O", "2a", 0, 0, 0.428], ["O", "2b", 0, 0.5, 0.5719], ["O", "8e", 0.2504, 0.2083, 0.7551]], "relaxed_in": "r²SCAN", "before_relaxation": {"source": "a calculated one, made by putting other elements into a structure from the Materials Project or the Crystallography Open Database and relaxing it with the learned potential PET-OMat", "space_group": "Imm2", "cell": {"a": 5.84, "b": 8.194, "c": 5.862}, "sites": [["Sr", "2a", 0, 0, 0], ["Pb", "2b", 0, 0.5, 0.0262], ["Hf", "4d", 0, 0.2493, 0.5082], ["O", "2a", 0, 0, 0.4312], ["O", "2b", 0, 0.5, 0.5722], ["O", "8e", 0.2498, 0.2099, 0.7567]]}}, "notes_on_the_results": {"notes": ["Through its 11 O, Sr shares faces with 6 Hf, edges with 6 Pb and 2 Hf, and corners with 10 Sr. Through its 7 O, Pb shares edges with 6 Sr and 6 Hf, and corners with 2 Pb and 2 Hf. Through its 6 O, Hf shares faces with 3 Sr, edges with 1 Sr and 3 Pb, and corners with 1 Pb and 6 Hf (Hf–O–Hf 154 to 161°).", "No moments survive from a start with parallel spins.", "The band gap is indirect, from a point near k = (0.67, 0, 0) to the zone-boundary point k = (0.5, 0.5, 0). The least direct gap lies at the zone-boundary point k = (0.5, 0.5, 0). Here k is in the reciprocal axes of the conventional cell."]}, "run_times": {"relaxation_and_ground_state": ["r²SCAN single point, 3 runs (10 atoms): from 5 s (48 k-points) to 13 s (4×4×4 k-mesh, spin-polarised) on 4 vCPUs (Intel Xeon 6975P-C), summing to 30 s.", "r²SCAN relaxation (10 atoms, 4×4×4 k-mesh, 5 steps): 12 s on 4 vCPUs (Intel Xeon Platinum 8488C).", "r²SCAN single point with band energies, 3 runs (10 atoms, 4×4×4 k-mesh): from 10 s (bands at 25 k-points) to 14 s (bands at 94 k-points) on 4 vCPUs, summing to 37 s.", "r²SCAN+SOC single point with band energies, 2 runs (10 atoms, 48 k-points): 35 s (bands at 10 k-points) and 42 s (with a search for the band edges over many further k-points) on 4 vCPUs (Intel Xeon).", "Together these used 10 vCPU-minutes."]}}